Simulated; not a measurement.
{"formula": "BeO", "space_group": "P4_2/mnm", "property": "point defect", "of": {"defect": "interstitial H"}, "method": {"name": "HSE06 supercell at one k-point, with the atoms held where r²SCAN left them after a search in PBEsol, and corrected for its size", "program": "VASP 6.6.1, with our DFT code for the band gap and the permittivities, and pydefect 0.10.1 for the correction", "known_error": "Hydrogen's levels were 0.09 eV from measured ones on average in eight semiconductors, though in wide gaps it came out deep where a shallow state is also seen."}, "notes": ["Charges from +1 to −1 were calculated, in a supercell of 128 atoms whose images lie 10.7 Å apart. There, at one mean-value k-point, away from Γ, VASP relaxed ten defect structures with PBEsol, and then, with r²SCAN, the best at each charge that the defect held. A relaxation stops, often at its first step in the second functional, once it is predicted to gain under 4 meV more in the first or 8 meV in the second, and that gain is counted. One that runs out of steps may have up to 50 meV left. The size correction (after Kumagai and Oba) uses a static permittivity of 5.7 to 7.3 by axis.", "Only the nearest neighbours are listed, so longer bonds may be left out.", "The remaining notes are on the crystal's structure and ground state.", "A real form can lie above another if it is made at high pressure or temperature. DFT can also misrank two forms, as r²SCAN puts rutile above anatase, and hcp Co above bcc.", "The gap in r²SCAN is typically 20 to 30% too narrow, by our tests."], "caution": "Some of these results are doubtful; see the notes after them.", "structure": {"cell": {"a": 4.604, "c": 2.683}, "sites": [["Be", "4f", 0.1733, 0.1733, 0], ["O", "4g", 0.1889, 0.8111, 0]], "relaxed_in": "r²SCAN", "starting_structure": "a calculated one from the Materials Project"}, "values": {"host_band_gap_eV": 9.14, "stable_charges": [1, -1], "transition_levels": [{"charges": "+1/-1", "above_valence_band_eV": 5.53, "below_conduction_band_eV": 3.61}]}, "ground_state": {"method": "r²SCAN", "program": "our DFT code", "energy_above_hull_meV_per_atom": 15, "magnetic_order": "none"}, "notes_on_the_results": {"notes": ["VASP then ran HSE06 on three of the defect's structures and on the perfect cell, with the atoms held. Those are the states that were stable in r²SCAN or might become so, and the hybrid hasn't tested any other charge. The valence-band top is the perfect cell's highest level, moved by r²SCAN's step from its k-point to the true top, and the gap of 9.1 eV is HSE06's by our DFT code.", "As the Fermi level rises through the gap, the defect's charge goes from +1 to −1. (+1/−1) lies 5.53 eV above the valence-band top and 3.61 eV below the conduction-band bottom. It takes more than one electron at once (negative U), and there the charge 0 lies 0.57 eV higher.", "Counting from the valence-band top, the study from r²SCAN's energies, in the same gap, has (+1/−1) at 5.55 eV.", "At a charge of +1, it has 1 O at 0.97 Å, and one Be atom has moved 0.9 Å away from it. At a charge of −1, it has 4 Be at 1.64 to 1.67 Å.", "HSE06 often makes so wide a gap too narrow, by a few tenths of an eV or, in the widest, by over 2 eV, so levels may lie further from one edge or both than is given, and one just inside the true gap may be missed.", "The remaining notes are on the crystal's structure and ground state.", "The crystal lies 15 meV per atom above another structure of this formula, a measured one (COD 9008861) in space group P6_3mc."]}, "run_times": {"this_property": ["Our DFT code, r²SCAN single point (8 atoms, 160 k-points): 4 s on 4 vCPUs (AMD EPYC).", "Our DFT code, HSE06 single point with band energies (8 atoms, 108 k-points, bands at 1 k-point): 7 s on 16 vCPUs (AMD EPYC).", "Our DFT code, r²SCAN single point with band energies (8 atoms, 539 k-points, bands at 4 k-points): 5 s on 4 vCPUs (AMD EPYC).", "Our DFT code, r²SCAN DFPT Γ-point phonons, permittivity and Born charges with their ground state (8 atoms, 160 k-points, further k-points of its own for the field's response): 12 s on 4 vCPUs (AMD EPYC).", "pydefect, finite-size charge corrections, 12 runs: 2 to 3 s each on 4 vCPUs, summing to 28 s.", "Its runs, timed or not, include those on the perfect crystal, and the semilocal search for the defect's structures."]}}